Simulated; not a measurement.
{"formula": "Ca2MnTaO6", "space_group": "P2_1/m", "property": "Bader charges", "method": {"name": "r²SCAN+U (U = 1.7 eV on Mn), with Bader's analysis of the density", "program": "our DFT code", "known_error": "In our tests on over 100 crystals, our DFT code's and VASP's mean charges of an element differed by 0.01 e in the median, and by about 0.3 e at most, in perchlorates, where our DFT code's match a calculation with all the electrons."}, "notes": ["Sites are numbered by element in the order of the structure's list, and are given only where an element's atoms differ by 0.05 e or more.", "A Bader charge is not an oxidation state: in a salt it's usually smaller, and in an alloy it also counts how the atoms share the space.", "Our own script averages the atoms' charges, and gives any maximum of the density on a bond between two like atoms of a non-metal or metalloid to those atoms.", "The values leave out spin–orbit coupling.", "The remaining notes are on the crystal's structure and ground state.", "A real form can lie above another if it is made at high pressure or temperature. DFT can also misrank two forms, as r²SCAN puts rutile above anatase, and hcp Co above bcc.", "In our tests on oxides, the gap in r²SCAN with a U missed measured ones by 0.5 eV on average, and was about as often too wide as too narrow.", "r²SCAN+U can choose the wrong magnetic order, or give one to a crystal that really has none."], "caution": "The crystal's structure or ground state is in some doubt; see the notes after the results.", "structure": {"cell": {"a": 5.46, "b": 7.622, "c": 5.68, "beta": 94.12}, "sites": [["Ca", "2e", 0.0058, 0.25, 0.4323], ["Ca", "2e", 0.4818, 0.25, 0.9527], ["Mn", "2a", 0, 0, 0], ["Ta", "2d", 0.5, 0, 0.5], ["O", "2e", 0.5976, 0.25, 0.5288], ["O", "2e", 0.9078, 0.25, 0.0242], ["O", "4f", 0.2193, 0.0476, 0.6855], ["O", "4f", 0.296, 0.0481, 0.2025]], "relaxed_in": "r²SCAN+U (U = 1.7 eV on Mn)", "starting_structure": "a calculated one from the Materials Project"}, "values": {"mean_charges_e": {"Ca": 1.6, "Mn": 1.84, "Ta": 2.98, "O": -1.34}, "charges_of_unlike_sites_e": {"O1": -1.35, "O2": -1.29, "O3": -1.36, "O4": -1.33}, "mean_basin_volumes_Å3": {"Ca": 11.4, "Mn": 8.1, "Ta": 8.8, "O": 13.0}}, "ground_state": {"method": "r²SCAN+U", "program": "our DFT code", "energy_above_hull_meV_per_atom": 13, "magnetic_order": "antiferromagnetic"}, "notes_on_the_results": {"notes": ["The remaining notes are on the crystal's structure and ground state.", "The crystal lies 13 meV per atom above another structure of this formula, one built by analogy with a form of Ca₂CrTaO₆, in space group P-1."]}, "run_times": {"this_property": ["Our DFT code, r²SCAN+U single point with Bader charges (40 atoms, 84 k-points, spin-polarised): 49 s on 16 vCPUs (AMD EPYC)."]}}